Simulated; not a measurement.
{"material": "amorphous Sc₂Ti₂O₇ on GaN", "family": "amorphous insulators on GaN and silicon carbide", "design": {"channel": "GaN", "host": "Ti", "guest": "Sc", "share": 0.5, "nitrogen": 0}, "what": "one cell of amorphous Sc₂Ti₂O₇", "formula": "Sc20Ti20O70", "method": "Quenched from the melt with the learned potential PET-MAD, which also gave the vibrations, and relaxed with its cell in r²SCAN (our DFT code). The gap with vibrations is from one snapshot, so its difference from the gap at rest is noisy. A gap is at Γ. It passes over one filled level for every 20 anions, and up to as many empty ones that are spread over fewer than ten atoms. The optical permittivity is from r²SCAN in VASP.", "check_against_measurements": {"summary": "Barriers for holes were compared with 18 photoemission values from three groups, mostly of simple oxides on GaN. A change of insulator within one group's values was 0.63 eV off, against 1.03 eV for predicting no change, but among the metal oxides alone it was hardly better than predicting no change. Barriers for electrons failed the same check (1.6 eV off, no better than no change), and oxynitrides, the interface's own dipole and the other properties are unchecked.", "properties": {"barrier for holes": {"bar": "missed, with an error in a change of 0.63 eV, where 0.5 was allowed and predicting no change gives 1.03", "least_change_taken_as_resolved": "0.65 eV"}}, "failed": {"barrier for electrons": "an error in a change of 1.63 eV, against a bar of 0.50 and 1.60 for predicting no change"}}, "known_limit": "Against 12 measured cases on GaN and SiC, ten of this method's conduction edges were within about 0.8 eV, as often high as low. MgO's was about 3 eV too low, and that of an oxide of Al and Ti 1.5 eV too high. So a change in the barrier for electrons between insulators was no better than predicting none.", "caveats": ["By our own rule, a cell is partly crystallised if its cations' strongest Bragg peak is over half a perfect crystal's. Glassy ones have 0.15 to 0.4 of it, and some lie between.", "The hybrid's gaps of these glasses can miss those of real films by about 2 eV either way. Silica's is 9.9 eV against a measured 8.9 (Afanas'ev and Stesmans, 2000), and MgO's barriers on GaN are 2.3 eV for holes and 0.1 for electrons, against a measured 1.2 and 2.8 (Supardan and colleagues, 2019)."], "quench_ps": 13.8, "partly_crystallised": false, "density_g_cm3": 3.246, "optical_permittivity_zz": 4.107, "gap_ev": {"r2scan": 3.568, "hse06": 4.713, "dielectric_dependent_pbe0": 5.418, "dielectric_dependent_pbe0_with_vibrations": 5.283}, "cations": {"Sc": {"anions_around": 5.85, "median_bond_angstrom": 2.119}, "Ti": {"anions_around": 5.2, "median_bond_angstrom": 1.885}}, "largest_force_left_ev_angstrom": 0.039, "structure_from_learned_potential": {"lattice_angstrom": [[11.536, 0.0, 0.0], [0.0, 11.536, 0.0], [0.0, 0.0, 11.536]], "sites_fractional": [["Sc", 0.7227, 0.6365, 0.6872], ["O", 0.6433, 0.3173, 0.1479], ["O", 0.2278, 0.1421, 0.2999], ["Sc", 0.2831, 0.3176, 0.2761], ["O", 0.1841, 0.7021, 0.4461], ["O", 0.4454, 0.1034, 0.1788], ["O", 0.661, 0.5304, 0.3073], ["Ti", 0.9621, 0.3792, 0.428], ["O", 0.8378, 0.4052, 0.3286], ["O", 0.9672, 0.8519, 0.4704], ["O", 0.5066, 0.3764, 0.9353], ["O", 0.0831, 0.921, 0.9711], ["O", 0.4705, 0.1022, 0.3926], ["O", 0.4922, 0.9073, 0.7538], ["Ti", 0.1692, 0.5579, 0.3383], ["Sc", 0.0984, 0.0088, 0.1208], ["Ti", 0.3404, 0.0317, 0.2927], ["O", 0.7495, 0.6167, 0.0932], ["Sc", 0.9549, 0.6372, 0.8302], ["Ti", 0.7071, 0.4274, 0.4404], ["O", 0.28, 0.9435, 0.1574], ["Sc", 0.1753, 0.6704, 0.6367], ["Sc", 0.54, 0.3292, 0.7692], ["O", 0.8521, 0.3602, 0.5414], ["Ti", 0.4755, 0.5402, 0.6132], ["O", 0.1428, 0.8588, 0.6469], ["O", 0.1646, 0.5031, 0.6908], ["O", 0.2131, 0.1078, 0.0336], ["O", 0.3104, 0.0824, 0.5897], ["Ti", 0.129, 0.8841, 0.818], ["Ti", 0.8397, 0.3662, 0.708], ["O", 0.407, 0.1452, 0.9332], ["O", 0.3613, 0.8328, 0.5538], ["O", 0.0971, 0.0524, 0.5245], ["Sc", 0.5809, 0.2041, 0.285], ["Sc", 0.4498, 0.2152, 0.5316], ["O", 0.4585, 0.3412, 0.2721], ["Ti", 0.2154, 0.7681, 0.1405], ["O", 0.0902, 0.4778, 0.4557], ["O", 0.2452, 0.9233, 0.3915], ["O", 0.9195, 0.9987, 0.112], ["Ti", 0.2208, 0.9575, 0.5465], ["Sc", 0.4711, 0.5204, 0.308], ["O", 0.703, 0.3079, 0.7449], ["O", 0.3525, 0.658, 0.8234], ["Sc", 0.9319, 0.6537, 0.1329], ["Sc", 0.7812, 0.924, 0.198], ["Ti", 0.3823, 0.0358, 0.0493], ["Ti", 0.5811, 0.9508, 0.3675], ["O", 0.1578, 0.4377, 0.226], ["Sc", 0.0883, 0.4532, 0.0629], ["O", 0.8829, 0.7892, 0.2482], ["O", 0.5513, 0.7003, 0.9477], ["Ti", 0.7042, 0.7221, 0.9832], ["Ti", 0.339, 0.7723, 0.3976], ["Sc", 0.4188, 0.8171, 0.8872], ["O", 0.9891, 0.6821, 0.6559], ["Ti", 0.5087, 0.8488, 0.6156], ["O", 0.7477, 0.5635, 0.5225], ["O", 0.2839, 0.6866, 0.2539], ["O", 0.0699, 0.5253, 0.8977], ["O", 0.4946, 0.1781, 0.6925], ["O", 0.2918, 0.4976, 0.9653], ["O", 0.7393, 0.8694, 0.0374], ["O", 0.9605, 0.903, 0.7797], ["O", 0.1246, 0.6453, 0.0804], ["O", 0.2744, 0.9463, 0.8263], ["O", 0.487, 0.5148, 0.1204], ["O", 0.5468, 0.4971, 0.4771], ["O", 0.1174, 0.3124, 0.9705], ["O", 0.928, 0.735, 0.9818], ["O", 0.5681, 0.6974, 0.6023], ["Ti", 0.1524, 0.1948, 0.4892], ["O", 0.1312, 0.292, 0.6063], ["O", 0.4217, 0.3835, 0.6292], ["Ti", 0.0138, 0.7842, 0.3386], ["Ti", 0.2193, 0.6257, 0.9244], ["O", 0.8433, 0.5179, 0.7531], ["O", 0.7861, 0.7892, 0.6196], ["O", 0.0341, 0.25, 0.3903], ["O", 0.4405, 0.8901, 0.321], ["O", 0.625, 0.2871, 0.4384], ["O", 0.1286, 0.7262, 0.8203], ["O", 0.2569, 0.2448, 0.8053], ["O", 0.3093, 0.485, 0.3785], ["O", 0.4716, 0.6843, 0.3836], ["O", 0.6722, 0.8263, 0.3293], ["O", 0.5935, 0.9427, 0.5245], ["Sc", 0.2526, 0.4258, 0.558], ["Sc", 0.3613, 0.0985, 0.7681], ["O", 0.2961, 0.2771, 0.4579], ["O", 0.4732, 0.9243, 0.0071], ["O", 0.7669, 0.7074, 0.8407], ["O", 0.9253, 0.4788, 0.1138], ["Sc", 0.1151, 0.362, 0.7877], ["O", 0.9574, 0.2999, 0.775], ["Sc", 0.4621, 0.5508, 0.9177], ["Sc", 0.7575, 0.4553, 0.1726], ["Ti", 0.9337, 0.8252, 0.6261], ["Sc", 0.6456, 0.677, 0.4258], ["O", 0.6758, 0.0492, 0.2768], ["O", 0.0249, 0.6314, 0.2921], ["O", 0.2937, 0.7582, 0.0046], ["O", 0.334, 0.5935, 0.5851], ["Sc", 0.9066, 0.9021, 0.9579], ["O", 0.0949, 0.8545, 0.2174], ["O", 0.3328, 0.3088, 0.0993], ["Ti", 0.2599, 0.2419, 0.9692], ["Ti", 0.4907, 0.3633, 0.0962], ["O", 0.5586, 0.5214, 0.7539]]}, "structure_after_r2scan": {"lattice_angstrom": [[11.313, -0.367, 0.194], [-0.367, 11.511, -0.219], [0.194, -0.219, 11.712]], "sites_fractional": [["Sc", 0.7352, 0.6408, 0.677], ["O", 0.6348, 0.3113, 0.1379], ["O", 0.215, 0.1236, 0.2697], ["Sc", 0.2664, 0.3105, 0.2749], ["O", 0.1913, 0.6945, 0.4498], ["O", 0.4481, 0.1115, 0.17], ["O", 0.664, 0.5274, 0.3021], ["Ti", 0.9515, 0.372, 0.4212], ["O", 0.83, 0.394, 0.322], ["O", 0.9768, 0.842, 0.4796], ["O", 0.4989, 0.3946, 0.936], ["O", 0.0977, 0.9022, 0.987], ["O", 0.4606, 0.1029, 0.3846], ["O", 0.5059, 0.8946, 0.75], ["Ti", 0.1623, 0.5576, 0.3388], ["Sc", 0.1127, 0.0118, 0.1414], ["Ti", 0.3405, 0.0283, 0.2852], ["O", 0.7471, 0.6074, 0.0905], ["Sc", 0.954, 0.6302, 0.8306], ["Ti", 0.7038, 0.4324, 0.4353], ["O", 0.2874, 0.94, 0.1468], ["Sc", 0.1707, 0.6699, 0.6333], ["Sc", 0.536, 0.3509, 0.7667], ["O", 0.8381, 0.361, 0.5353], ["Ti", 0.4777, 0.5466, 0.6083], ["O", 0.1563, 0.8576, 0.6553], ["O", 0.1527, 0.5039, 0.6878], ["O", 0.2114, 0.1014, 0.0239], ["O", 0.3182, 0.0793, 0.597], ["Ti", 0.1426, 0.8826, 0.833], ["Ti", 0.8342, 0.3611, 0.7036], ["O", 0.4139, 0.1626, 0.9334], ["O", 0.3714, 0.8359, 0.543], ["O", 0.0952, 0.0435, 0.5376], ["Sc", 0.5751, 0.2047, 0.2768], ["Sc", 0.4443, 0.2207, 0.5291], ["O", 0.4486, 0.3351, 0.2683], ["Ti", 0.2171, 0.7696, 0.1389], ["O", 0.0786, 0.4758, 0.4571], ["O", 0.2502, 0.9255, 0.392], ["O", 0.9335, 0.9983, 0.1268], ["Ti", 0.2254, 0.9557, 0.5479], ["Sc", 0.4686, 0.5125, 0.3085], ["O", 0.6967, 0.3089, 0.7606], ["O", 0.3619, 0.6406, 0.8338], ["Sc", 0.933, 0.6534, 0.1304], ["Sc", 0.7853, 0.925, 0.2049], ["Ti", 0.3875, 0.0434, 0.0372], ["Ti", 0.5807, 0.9594, 0.3683], ["O", 0.1439, 0.4305, 0.2295], ["Sc", 0.0926, 0.4525, 0.063], ["O", 0.8762, 0.7829, 0.2535], ["O", 0.5579, 0.7039, 0.9595], ["Ti", 0.7183, 0.7154, 0.9857], ["Ti", 0.3448, 0.7725, 0.3904], ["Sc", 0.4396, 0.8126, 0.8888], ["O", 0.9814, 0.6901, 0.6637], ["Ti", 0.5202, 0.8538, 0.607], ["O", 0.7576, 0.5745, 0.5071], ["O", 0.2756, 0.6869, 0.2503], ["O", 0.0671, 0.5194, 0.8981], ["O", 0.4943, 0.1965, 0.6859], ["O", 0.2734, 0.5004, 0.9877], ["O", 0.7488, 0.8662, 0.0461], ["O", 0.981, 0.912, 0.7972], ["O", 0.116, 0.6504, 0.0771], ["O", 0.2919, 0.9508, 0.8388], ["O", 0.4822, 0.5076, 0.1289], ["O", 0.5454, 0.5033, 0.4698], ["O", 0.1081, 0.3066, 0.9695], ["O", 0.9208, 0.7319, 0.9829], ["O", 0.5799, 0.7056, 0.5862], ["Ti", 0.1338, 0.1913, 0.4994], ["O", 0.1259, 0.2902, 0.6161], ["O", 0.411, 0.389, 0.6205], ["Ti", 0.0064, 0.78, 0.3406], ["Ti", 0.2182, 0.6245, 0.92], ["O", 0.8463, 0.5146, 0.7392], ["O", 0.7932, 0.8119, 0.6403], ["O", 0.0234, 0.2389, 0.3986], ["O", 0.4437, 0.8899, 0.3049], ["O", 0.6093, 0.2915, 0.436], ["O", 0.1356, 0.7217, 0.82], ["O", 0.2563, 0.2436, 0.8063], ["O", 0.3003, 0.4792, 0.3766], ["O", 0.4729, 0.6833, 0.3735], ["O", 0.6735, 0.8368, 0.3374], ["O", 0.5939, 0.9674, 0.5233], ["Sc", 0.2464, 0.4283, 0.5549], ["Sc", 0.3659, 0.1084, 0.7696], ["O", 0.28, 0.2655, 0.451], ["O", 0.4867, 0.9419, 0.9939], ["O", 0.7709, 0.6945, 0.8392], ["O", 0.9243, 0.4781, 0.1123], ["Sc", 0.1089, 0.3609, 0.7906], ["O", 0.9471, 0.2977, 0.773], ["Sc", 0.4487, 0.5574, 0.9613], ["Sc", 0.7563, 0.4495, 0.1674], ["Ti", 0.9459, 0.8378, 0.6385], ["Sc", 0.6518, 0.6785, 0.4152], ["O", 0.6761, 0.0556, 0.2746], ["O", 0.0202, 0.6271, 0.2945], ["O", 0.306, 0.7521, 0.0057], ["O", 0.3338, 0.5981, 0.5893], ["Sc", 0.9201, 0.905, 0.97], ["O", 0.0978, 0.8518, 0.2255], ["O", 0.3193, 0.308, 0.1008], ["Ti", 0.2505, 0.2401, 0.9667], ["Ti", 0.4833, 0.3529, 0.0932], ["O", 0.5807, 0.5258, 0.7254]]}, "run_times": ["r²SCAN and HSE06 on the channel's crystal in our DFT code (4 atoms): 11 s on 16 vCPUs (Intel Xeon).", "melt, quench and vibrations of the glass with PET-MAD, 6 runs (110 atoms): 2,311 to 3,301 s each on 4 vCPUs (AMD EPYC).", "r²SCAN relaxation of the glass in our DFT code, 6 runs (110 atoms): 186 to 826 s each on 16 vCPUs (AMD EPYC, Intel Xeon).", "levels of the glass in our DFT code, once with HSE06 and twice with dielectric-dependent PBE0, 6 runs (110 atoms): 238 to 871 s each on 16 vCPUs (AMD EPYC, Intel Xeon).", "melt and quench of the insulator on the channel with PET-MAD, 10 runs (287 atoms): 750 to 1,687 s each on 16 vCPUs (AMD EPYC, Intel Xeon).", "r²SCAN relaxation of the stack in our DFT code, 10 runs (377 atoms): 358 to 1,179 s each on 16 vCPUs (AMD EPYC, Intel Xeon)."]}